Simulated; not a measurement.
{"formula": "V2AlC", "space_group": "P6_3/mmc", "property": "sound speeds, the Debye temperature, and rough estimates of the thermal conductivity", "method": {"name": "Christoffel's equation for sound, starting from the crystal as relaxed in PBE", "program": "dft", "run_in": "PBE", "by_quantity": ["Debye temperature, longitudinal speed of sound, transverse speed of sound: PBE, from the elastic constants"], "in_general": "The elastic constants, from strained cells in the ground state's own method, give the speeds and the Debye temperature. Cahill's model gives the conductivity of a glass, and Slack's formula a rough one for the crystal, with no scattering calculated and the anharmonicity guessed from Poisson's ratio. In our test on 51 measured crystals, with r²SCAN's elastic constants, Slack's was typically off by a factor of 2.6, either way. The ground state's own program gives the stresses. Our own scripts fit the elastic constants to them, and apply the published formulas."}, "structure": {"cell": {"a": 2.906, "c": 13.132}, "sites": [["V", "4f", "1/3", "2/3", 0.5852], ["Al", "2c", "1/3", "2/3", 0.25], ["C", "2a", 0, 0, 0]], "relaxed_in": "PBE", "starting_structure": "a calculated one from the Materials Project"}, "values": {"longitudinal_sound_speed_of_a_polycrystal_in_km/s": 8.47, "shear_sound_speed_of_a_polycrystal_in_km/s": 5.22, "Debye_mean_of_the_sound_speeds_in_km/s": 5.76, "highest_sound_speed_in_any_direction_in_km/s": 8.65, "lowest_sound_speed_in_any_direction_in_km/s": 4.83, "acoustic_impedance_of_a_polycrystal_in_MRayl": 41.3, "Debye_temperature_from_the_elastic_constants_in_K": 748, "least_lattice_thermal_conductivity_at_300_K_by_Cahill's_model_in_W/(m_K)": 1.46, "lattice_thermal_conductivity_at_300_K_by_Slack's_formula_in_W/(m_K)": null}, "notes_on_the_results": {"notes": ["Sound, from the elastic constants by the DFT code's PBE: in a polycrystal 8.47 km/s lengthwise and 5.22 in shear, from a bulk modulus of 172 GPa, a shear modulus of 133 GPa and a density of 4.87 g/cm³. Its acoustic impedance is 41.3 MRayl.", "The three waves' speeds in km/s are 8.33, 5.51 and 5.22 along a; 8.13, 5.51 and 5.51 along c. Over all directions they range from 4.83 to 8.65.", "Debye temperature: 748 K, from a mean speed of 5.76 km/s, which is over the single crystal's directions and weights the slowest waves most.", "Cahill's model gives 1.46 W/(m K) at 300 K for the conductivity that its lattice would have as a glass, which is roughly the least that it could have.", "In PBE it is a metal, whose electrons carry and scatter heat, so Slack's estimate is left out."]}, "run_times": {"this_calculation": ["PBE relaxation in a fixed cell for the elastic constants, 4 runs (8 atoms, 3,174 k-points): from 9 s (3 steps) to 49 s (5 steps) on 16 vCPUs, summing to 99 s."]}}